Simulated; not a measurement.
{"formula": "La8CuZn2", "space_group": "C2/m", "property": "orbital make-up of the electronic states", "method": {"name": "r²SCAN, with Löwdin's projections of the states", "program": "our DFT code", "known_error": "In our tests on 61 crystals, our DFT code and VASP agreed within 0.05 eV on a centre and 1 point on a share nine times in ten, but another choice of orbitals often changes a share by 10 to 60% of itself, and typically moves a centre by 0.1 eV, or by 0.3 for an early metal's d and 0.7 for a metal's p."}, "notes": ["Our DFT code projects the states on free atoms' orbitals, made orthogonal by Löwdin's method, and our own script averages over energy, so counts and shares are approximate.", "A shell's centre is the mean energy of the middle 80% of its filled states, over all its element's atoms, and its marks are the means around their 10% and 90% points. Its count includes its share of the bonds, so a formally empty shell has one too.", "In our tests against measurement (in arXiv:1505.05245 and arXiv:2007.11150), r²SCAN put the d states of Zn and Cd 1.6 to 3.2 eV too high.", "Energies are from the Fermi level, and states are counted down to −12 eV, or −17 for La 5d and Zn 3d. A shell may have gaps between its marks, so its centre is a mean and needn't be a level. Weight in a distant band can pull a mark far out, and the centre too.", "Densities of states are of both spins, and are converged to about 5%, except beside narrow peaks and in dips. Those at the Fermi level are averaged over about 0.1 eV, so beside a steep edge they take in its tail.", "The rest of the states lies in shells that aren't named, such as most elements' outer s, or in no orbital, as between the atoms. Most metals' empty p shells aren't projected on, so their neighbours' counts and shares take in part of that weight.", "The d shell of La is wide enough to take in part of the neighbours' states, so its weight in the filled states and at the Fermi level can be too high.", "The f shell of La is empty in the free atom, so its count is mixed in from other states, and its weight in the filled states and at the Fermi level depends much on the projection."], "structure": {"cell": {"a": 18.867, "b": 5.253, "c": 6.91, "beta": 102.65}, "sites": [["La", "4i", 0.0893, 0, 0.4472], ["La", "4i", 0.1608, 0, 0.9598], ["La", "4i", 0.2962, 0, 0.6991], ["La", "4i", 0.4763, 0, 0.212], ["Cu", "2a", 0, 0, 0], ["Zn", "4i", 0.3125, 0, 0.2674]], "relaxed_in": "r²SCAN", "starting_structure": "a calculated one from the Alexandria database"}, "values": {"filled_shells": {"La 5d": {"electrons_per_atom": 2.4, "centre_eV": -1.15, "lower_mark_eV": -3.4, "upper_mark_eV": -0.2}, "La 4f": {"electrons_per_atom": 0.1, "centre_eV": -0.79, "lower_mark_eV": -2.9, "upper_mark_eV": -0.1}, "Cu 3d": {"electrons_per_atom": 9.7, "centre_eV": -3.17, "lower_mark_eV": -3.3, "upper_mark_eV": -3.0}, "Zn 3d": {"electrons_per_atom": 9.9, "centre_eV": -7.03, "lower_mark_eV": -7.1, "upper_mark_eV": -7.0}}, "states_at_the_fermi_level_per_eV_per_atom": 0.94, "mean_states_per_eV_per_atom_in_ranges_from_the_fermi_level": {"−1.5 to 0 eV": 1.09, "−0.3 to 0 eV": 1.08, "0 to 0.3 eV": 0.95, "0 to 1.5 eV": 1.45}, "shares_at_the_fermi_level_percent": {"La 5d": 76, "La 4f": 9, "Cu 3d": 1, "the rest": 14}, "states_at_the_fermi_level_per_eV_per_atom_of_its_element": {"La 5d": 0.98, "La 4f": 0.12, "Cu 3d": 0.095, "Zn 3d": 0.018}}, "ground_state": {"method": "r²SCAN", "program": "our DFT code", "energy_above_hull_meV_per_atom": 19, "magnetic_order": "none"}, "notes_on_the_results": {"notes": ["Within 1.5 eV of the Fermi level the density of states, per eV and atom and averaged over about 0.1 eV, is highest (2.27) at the upper end of that range. Within 1.5 eV of the Fermi level it is lowest (0.90) at +0.10 eV."]}, "run_times": {"this_property": ["Our DFT code, r²SCAN single point with density of states (11 atoms, 294 k-points, 1,690-point k-mesh for the density of states): 85 s on 16 vCPUs (AMD EPYC)."]}}